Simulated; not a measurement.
{"formula": "Y2ScAl2", "space_group": "Immm", "property": "relaxed structure and formation energy", "method": {"name": "r²SCAN", "program": "dft", "known_error": "On alloys and other crystals with few anions or none in our tests, it missed measured formation enthalpies by 0.05 eV per atom and volumes by 1.5% on average. Its competing phases and elements may have used any of our builds. Put on one zero, their energies agreed within 0.13 meV per atom in nine of ten, but about one magnetic run in fifty ended in another state."}, "notes": ["A learned potential took the relaxation's first steps, and DFT finished it. No distortion of lower symmetry was looked for, except any that an order of spins or orbitals brings, so the crystal may be unstable against one.", "The hull is built from a list of measured and predicted phases of these elements, in the same method. Most of those were relaxed by a learned potential and then loosely by DFT, which in a few left the potential's cell as it was.", "In our tests the cohesive energies of 22 transition metals missed by 0.4 eV per atom on average, and a compound carries its elements' errors in proportion.", "The states at the Fermi level are averaged over about 0.1 eV.", "The formation energy is relative to hcp Y (ferromagnetic in r²SCAN, unlike the real metal; the moments lower that metal by about 40 meV per Y atom), hcp Sc (ferromagnetic in r²SCAN, unlike the real metal; the moments lower that metal by about 40 meV per Sc atom) and fcc Al.", "r²SCAN can give a metal moments that are too large, or that the real one lacks, and can choose the wrong order."], "values": {"formation_energy_eV_per_atom": -0.377, "energy_above_hull_meV_per_atom": 31, "cohesive_energy_eV_per_atom": 4.27, "band_gap_eV": 0.0, "states_at_fermi_level_per_eV_per_atom": 0.55, "unenhanced_sommerfeld_coefficient_mJ_per_K2_per_mol_of_atoms": 1.29, "density_g_per_cm3": 3.63, "volume_Å3_per_atom": 25.34, "magnetic_order": "ferromagnetic", "kind_of_order_is_decided_in_this_method": true, "net_moment_μB_per_formula_unit": 1.04, "dimensions_of_bonding": 3, "is_polar": false, "nearest_neighbours_Å": {"Al–Al": 2.69, "Sc–Al": 2.89, "Y–Al": 3.16}, "neighbours": {"Y": "6 Al (4 at 3.16 and 2 at 3.25 Å), 4 Sc (2 at 3.50 and 2 at 3.62 Å) and 5 Y (1 at 3.55 and 4 at 3.98 Å)", "Sc": "4 Al at 2.89 Å and 8 Y (4 at 3.50 and 4 at 3.62 Å) [distorted icosahedron]", "Al": "1 Al at 2.69 Å, 2 Sc at 2.89 Å and 6 Y (4 at 3.16 and 2 at 3.25 Å)"}, "lowest_mixture_of_other_formulas": [{"formula": "Y3Al2", "space_group": "I4/mcm", "share_of_atoms": 0.571, "formation_energy_eV_per_atom": -0.4, "structure_is_by_analogy": true}, {"formula": "Sc2Al", "space_group": "P6_3/mmc", "share_of_atoms": 0.257, "formation_energy_eV_per_atom": -0.376, "structure_is_from": "the Materials Project"}, {"formula": "Y2ScAl3", "space_group": "P6_3/mmc", "share_of_atoms": 0.171, "formation_energy_eV_per_atom": -0.486, "structure_is_from": "our own calculations"}], "energy_above_that_mixture_meV_per_atom": 31}, "structure": {"cell": {"a": 4.489, "b": 6.317, "c": 8.937}, "sites": [["Y", "4i", 0, 0, 0.3012], ["Sc", "2b", 0, 0.5, 0.5], ["Al", "4g", 0, 0.2873, 0]], "relaxed_in": "r²SCAN", "before_relaxation": {"source": "a calculated one from the Alexandria database", "space_group": "Immm", "cell": {"a": 4.514, "b": 6.295, "c": 8.855}, "sites": [["Y", "4i", 0, 0, 0.299], ["Sc", "2b", 0, 0.5, 0.5], ["Al", "4g", 0, 0.2893, 0]]}}, "notes_on_the_results": {"notes": ["Another structure of this formula, one from Alexandria in space group P4/mbm, lies 6 meV per atom below the crystal. That structure has a formation energy of −0.383 eV per atom and 25.3 Å³ per atom, and is listed with 10 atoms in its primitive cell. On its own mesh of k-points, that structure's gap is zero in r²SCAN."]}, "run_times": {"relaxation_and_ground_state": ["The learned potential PET-MAD, first guess at the structure, which DFT may not use (5 atoms): 11 s on 4 vCPUs (Intel Xeon).", "r²SCAN single point, 9 runs: from 6 s (5 atoms, 256 k-points, light settings) to 32 s (5 atoms, 768 k-points, spin-polarised) on 4 vCPUs, summing to 2.6 min.", "r²SCAN single point, 8 runs (spin-polarised): from 7 s to 18 s (both of those: 10 atoms, 128 k-points, light settings) on 16 vCPUs, summing to 94 s.", "r²SCAN relaxation, 3 runs (spin-polarised): from 13 s (10 atoms, 144 k-points, 5 steps) to 23 s (5 atoms, 288 k-points, 5 steps) on 16 vCPUs, summing to 55 s.", "r²SCAN single point with band energies (5 atoms, 756 k-points, bands at 286 k-points, spin-polarised): 9 s on 16 vCPUs (AMD EPYC).", "Together these used 53 vCPU-minutes."]}}